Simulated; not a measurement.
{"formula": "CaNiSnO(PO4)2", "space_group": "Pnma", "property": "Mössbauer parameters", "of": {"nucleus": "119Sn"}, "method": {"name": "r²SCAN", "program": "dft", "known_error": "In our tests its isomer shifts missed 27 measured ones by 0.12 mm/s on average, and its splittings were typically a quarter off, and too large for tin(II)."}, "notes": ["The parameters are for atoms at rest. Velocities are for the γ ray of 23.87 keV. They are calculated without the U, on the structure and in the magnetic order that r²SCAN+U gave. The splitting has the sign of eQVzz, for the excited level's tabulated quadrupole moment Q of −132 mb (Stone, IAEA, INDC(NDS)-0833, 2021).", "The hyperfine field rests on the calculated magnetic order, leaves out its orbital and dipolar parts, and isn't given as a value. At Sb in Pd₂MnSb it was 15% too large (Phys. Rev. C 13, OSTI 7362589).", "The isomer shift is against CaSnO₃ or SnO₂, from the density at the nucleus by a straight line that is fitted to the measured shifts of 27 sites. How well it ranks similar crystals hasn't been tested.", "Spin–orbit coupling is left out, which can move the gradients at and beside Sn. In our tests it moved some heavy elements' by next to nothing, and Bi's in Bi₂Se₃ by over half.", "The gradients are those of the magnetic state, whose order, uneven filling of the orbitals or slight distortion can give a site a gradient or an asymmetry that the structure's symmetry forbids.", "The remaining notes are on the crystal's structure and ground state.", "In our tests on oxides of divalent Mn or Ni, the gap in r²SCAN with a U was mostly too narrow, by up to 1.8 eV.", "r²SCAN+U can choose the wrong magnetic order, or give one to a crystal that really has none."], "structure": {"cell": {"a": 14.222, "b": 6.545, "c": 7.563}, "sites": [["Ca", "4c", 0.2079, 0.25, 0.0877], ["Ni", "4a", 0, 0, 0], ["Sn", "4c", 0.1194, 0.25, 0.6516], ["P", "4c", 0.313, 0.25, 0.6188], ["P", "4c", 0.4316, 0.25, 0.1449], ["O", "4c", 0.0015, 0.25, 0.5076], ["O", "4c", 0.0636, 0.25, 0.8851], ["O", "4c", 0.2328, 0.25, 0.4726], ["O", "4c", 0.2517, 0.25, 0.7899], ["O", "4c", 0.4814, 0.25, 0.3223], ["O", "8d", 0.1294, 0.5553, 0.1098], ["O", "8d", 0.1365, 0.5662, 0.6272]], "relaxed_in": "r²SCAN+U (U = 2.4 eV on Ni)", "starting_structure": "a calculated one from the Materials Project"}, "values": {"sites": {"Sn": {"isomer_shift_mm_per_s": 0.07, "quadrupole_splitting_mm_per_s": 1.28, "Vzz_1e21_V_per_m2": -15.3, "asymmetry": 0.23, "Vzz_axis": "towards a neighbouring O", "contact_hyperfine_field_T": null}}}, "ground_state": {"method": "r²SCAN+U", "program": "dft", "energy_above_hull_meV_per_atom": 30, "magnetic_order": "antiferromagnetic"}, "notes_on_the_results": {"notes": ["At Sn the calculation gives a contact hyperfine field of zero.", "By Löwdin's projections, Sn's valence shell holds 0.79 s and 1.40 p electrons, of which the p orbital along the axis of Vzz holds 0.47 electrons, and the two across it 0.46 each on average. These counts move charge from anions to cations, so they compare only between sites with like neighbours, and to about 0.03 electron. In our tests an imbalance of under 0.2 electron followed the gradient poorly. In a few test crystals an s electron was worth about +3.6 mm/s of shift, and a p electron −0.4."]}, "run_times": {"this_property": ["r²SCAN single point, 2 runs (56 atoms, spin-polarised): 21 s (18 k-points) and 63 s (60 k-points) on 16 vCPUs (AMD EPYC).", "r²SCAN single point with electric field gradients (56 atoms, 60 k-points, spin-polarised): 4.1 min on 16 vCPUs (AMD EPYC).", "r²SCAN single point (56 atoms, 60 k-points, spin-polarised): 2.8 min on 16 vCPUs (AMD EPYC).", "Together these used 2.2 vCPU-hours."]}}